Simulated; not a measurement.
{"formula": "Rb2NaAl3F12", "space_group": "P2_1/m", "property": "electric field gradients and quadrupole couplings", "method": {"name": "r²SCAN", "program": "dft", "known_error": "In our tests on 74 crystals, 83 quadrupole couplings of various elements lay typically 10% from the measured ones, and within 25% four times in five, though small ones can be far off."}, "notes": ["The gradients are for atoms at rest. Vzz is the tensor's principal value of largest size. A coupling is the size of eQVzz/h, for the isotope's tabulated quadrupole moment Q (Stone, IAEA, INDC(NDS)-0833, 2021). A site's number counts its element's sites in the structure's order.", "The remaining notes are on the crystal's structure and ground state.", "The gap of a halide in r²SCAN is typically 25 to 35% too narrow, by our tests."], "caution": "Some of these results are doubtful; see the notes after them.", "values": {"sites": {"Rb1": {"Vzz_1e21_V_per_m2": -3.14, "asymmetry": 0.98, "isotope": "87Rb", "quadrupole_coupling_size_MHz": 10.2, "highest_NQR_line_MHz": 5.84}, "Rb2": {"Vzz_1e21_V_per_m2": 1.64, "asymmetry": 0.82, "isotope": "87Rb", "quadrupole_coupling_size_MHz": 5.3, "highest_NQR_line_MHz": 2.93}, "Na": {"Vzz_1e21_V_per_m2": 0.6, "asymmetry": 0.66, "isotope": "23Na", "quadrupole_coupling_size_MHz": 1.52, "highest_NQR_line_MHz": 0.813}, "Al1": {"Vzz_1e21_V_per_m2": -2.94, "asymmetry": 0.1, "Vzz_axis": "towards a neighbouring F", "isotope": "27Al", "quadrupole_coupling_size_MHz": 10.4, "highest_NQR_line_MHz": 3.12}, "Al2": {"Vzz_1e21_V_per_m2": -2.84, "asymmetry": 0.05, "Vzz_axis": "towards a neighbouring F", "isotope": "27Al", "quadrupole_coupling_size_MHz": 10.1, "highest_NQR_line_MHz": 3.02}, "Al3": {"Vzz_1e21_V_per_m2": -2.99, "asymmetry": 0.04, "Vzz_axis": "towards a neighbouring F", "isotope": "27Al", "quadrupole_coupling_size_MHz": 10.6, "highest_NQR_line_MHz": 3.17}, "F1": {"Vzz_1e21_V_per_m2": 9.75, "asymmetry": 0.3}, "F2": {"Vzz_1e21_V_per_m2": 6.23, "asymmetry": 0.05}, "F3": {"Vzz_1e21_V_per_m2": 9.65, "asymmetry": 0.36}, "F4": {"Vzz_1e21_V_per_m2": 6.73, "asymmetry": 0.09}, "F5": {"Vzz_1e21_V_per_m2": 6.63, "asymmetry": 0.04}, "F6": {"Vzz_1e21_V_per_m2": 9.62, "asymmetry": 0.35}, "F7": {"Vzz_1e21_V_per_m2": 6.59, "asymmetry": 0.1}, "F8": {"Vzz_1e21_V_per_m2": 9.8, "asymmetry": 0.44}}}, "structure": {"cell": {"a": 7.081, "b": 6.982, "c": 9.822, "beta": 90.88}, "sites": [["Rb", "2e", 0.0041, 0.25, 0.3858], ["Rb", "2e", 0.5254, 0.25, 0.1399], ["Na", "2e", 0.2143, 0.25, 0.7446], ["Al", "2a", 0, 0, 0], ["Al", "2d", 0.5, 0, 0.5], ["Al", "2e", 0.7054, 0.25, 0.7741], ["F", "2e", 0.0787, 0.25, 0.0054], ["F", "2e", 0.4906, 0.25, 0.8622], ["F", "2e", 0.5139, 0.25, 0.4438], ["F", "2e", 0.9117, 0.25, 0.6797], ["F", "4f", 0.1368, 0.5343, 0.8546], ["F", "4f", 0.2052, 0.564, 0.109], ["F", "4f", 0.2751, 0.0407, 0.5674], ["F", "4f", 0.3918, 0.5583, 0.3345]], "relaxed_in": "r²SCAN", "starting_structure": "a measured one from the Crystallography Open Database"}, "ground_state": {"method": "r²SCAN", "program": "dft", "energy_above_hull_meV_per_atom": 0, "magnetic_order": "none"}, "notes_on_the_results": {"notes": ["By Löwdin's projections, Al1's p orbital along the axis of Vzz holds 0.38 electrons, and the two across it 0.36 each on average; Al2's p orbital along the axis of Vzz holds 0.38 electrons, and the two across it 0.37 each on average; Al3's p orbital along the axis of Vzz holds 0.37 electrons, and the two across it 0.37 each on average. These counts move charge from anions to cations, so they compare only between sites with like neighbours, and to about 0.03 electron. In our tests an imbalance of under 0.2 electron followed the gradient poorly.", "Where the asymmetry is near 1, Vzz's sign and axis say little."]}, "run_times": {"this_property": ["r²SCAN single point with electric field gradients (36 atoms, 90 k-points): 13 s on 16 vCPUs (AMD EPYC).", "r²SCAN single point (36 atoms, 90 k-points): 21 s on 16 vCPUs (AMD EPYC).", "Together these used 9.1 vCPU-minutes."]}}